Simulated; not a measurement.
{"formula": "PdAl2", "space_group": "Fm-3m", "property": "relaxed structure and formation energy", "method": {"name": "r²SCAN", "program": "dft", "known_error": "On alloys and other crystals with few anions or none in our tests, it missed measured formation enthalpies by 0.05 eV per atom and volumes by 1.5% on average."}, "notes": ["A learned potential took the relaxation's first steps, and DFT finished it. No distortion of lower symmetry was looked for, except any that an order of spins or orbitals brings, so the crystal may be unstable against one.", "The hull is built from a list of measured and predicted phases of these elements, in the same method. Most of those were relaxed by a learned potential and then loosely by DFT, which in a few left the potential's cell as it was.", "In our tests the cohesive energies of 22 transition metals missed by 0.4 eV per atom on average, and a compound carries its elements' errors in proportion.", "The states at the Fermi level are averaged over about 0.1 eV.", "The formation energy is relative to fcc Pd (ferromagnetic in r²SCAN, unlike the real metal; the moments lower it by about 10 meV per atom) and fcc Al."], "values": {"formation_energy_eV_per_atom": -0.632, "energy_above_hull_meV_per_atom": 39, "cohesive_energy_eV_per_atom": 4.39, "band_gap_eV": 0.0, "states_at_fermi_level_per_eV_per_atom": 0.37, "unenhanced_sommerfeld_coefficient_mJ_per_K2_per_mol_of_atoms": 0.86, "density_g_per_cm3": 5.18, "volume_Å3_per_atom": 17.13, "magnetic_order": "none", "dimensions_of_bonding": 3, "is_polar": false, "nearest_neighbours_Å": {"Pd–Al": 2.56}, "neighbours": {"Pd": "8 Al at 2.56 Å [cube]", "Al": "4 Pd at 2.56 Å and 6 Al at 2.95 Å"}, "lowest_mixture_of_other_formulas": [{"formula": "Pd8Al21", "space_group": "I4_1/a", "share_of_atoms": 0.537, "formation_energy_eV_per_atom": -0.556, "structure_is_from": "the Materials Project"}, {"formula": "Pd2Al3", "space_group": "P-3m1", "share_of_atoms": 0.463, "formation_energy_eV_per_atom": -0.804, "structure_is_from": "the Materials Project"}], "energy_above_that_mixture_meV_per_atom": 39}, "structure": {"cell": {"a": 5.902}, "sites": [["Pd", "4a", 0, 0, 0], ["Al", "8c", 0.25, 0.25, 0.25]], "relaxed_in": "r²SCAN", "before_relaxation": {"source": "a calculated one from the Materials Project", "space_group": "Fm-3m", "cell": {"a": 5.899}, "sites": [["Pd", "4a", 0, 0, 0], ["Al", "8c", 0.25, 0.25, 0.25]]}}, "notes_on_the_results": {"notes": ["Learned potentials relaxed some other structures of this formula and put them higher, and DFT didn't calculate them. The nearest is in space group I4/mcm, and is estimated to lie about 110 meV per atom higher.", "The relaxed crystal is itself among the listed phases, one from the Materials Project, and the Materials Project or the COD lists a sample in its space group.", "No lower state came from starting with parallel spins."]}, "run_times": {"relaxation_and_ground_state": ["r²SCAN single point, 4 runs (3 atoms): from 2 s (9×9×9 k-mesh, light settings) to 5 s (9×9×9 k-mesh, spin-polarised, light settings) on 4 vCPUs, summing to 14 s.", "r²SCAN relaxation, 2 runs (3 atoms): 4 s (9×9×9 k-mesh, 4 steps) and 12 s (16×16×16 k-mesh, 3 steps) on 4 vCPUs (AMD EPYC).", "r²SCAN single point with band energies (3 atoms, 1,024 k-points, bands at 145 k-points): 3 s on 4 vCPUs (AMD EPYC).", "Together these used 2.2 vCPU-minutes."]}}